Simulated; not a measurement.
{"formula": "Tl2Sc2UTe6", "space_group": "C2/m", "property": "effective masses", "method": {"name": "r²SCAN+rVV10 without spin–orbit coupling or phonons, as the bare bands' conductivity masses, averaged over each edge's carriers at 300 K", "program": "The DFT code and BoltzTraP2 26.3.1"}, "notes": ["A carrier's mass is the harmonic mean over directions.", "The distance to the next band is the least at one k-point, among the states within 0.1 eV of the edge.", "The masses are averaged over magnetic domains.", "The moments are held in their order, which a real crystal may have lost at 300 K. Another order, even of nearly the same energy, can halve or double a heavy mass.", "In reality an actinide's 5f bands are much changed by spin–orbit coupling and by correlation, which are left out, so the figures for any edge that is made of them are only a rough guide.", "The remaining notes are on the crystal's structure and ground state.", "A partly filled 5f shell has several states in r²SCAN, and a calculation can end in one that is up to 0.1 eV per atom above the lowest, with another gap and another ranking of the magnetic orders.", "The ground state's moments on uranium are the spins alone, without the orbital moments that spin–orbit coupling brings. The real moments on uranium, and their order, may be quite different, or they may vanish.", "With moments on an open 5f shell, the gap in r²SCAN+rVV10 was typically one to two thirds of HSE06's in our tests, both without spin–orbit coupling, which may narrow them.", "With spin–orbit coupling a gap in r²SCAN+rVV10 is usually too narrow, so it needn't be nearer the real one than the gap without.", "r²SCAN+rVV10 can choose the wrong magnetic order, or give one to a crystal that really has none."], "caution": "Some of these results are doubtful; see the notes after them.", "values": {"electron_mass_mₑ": 6.6, "electron_masses_by_direction_mₑ": {"along b": 4.8, "at 2° from a": 4.8, "at 2° from the normal to the ab plane": 29}, "electron_density_of_states_mass_mₑ": 6.4, "effective_density_of_conduction_states_at_300_K_per_cm3": 4e+20, "distance_to_the_next_conduction_band_of_its_spin_eV": 0.03, "hole_mass_mₑ": 0.94, "hole_masses_by_direction_mₑ": {"along b": 0.57, "along a": 0.72, "normal to the ab plane": 15}, "hole_density_of_states_mass_mₑ": 1.4, "effective_density_of_valence_states_at_300_K_per_cm3": 4.1e+19, "distance_to_the_next_valence_band_of_its_spin_eV": 0.05}, "structure": {"cell": {"a": 7.332, "b": 12.832, "c": 8.432, "beta": 106.8}, "sites": [["Tl", "4g", 0, 0.1609, 0], ["Sc", "4h", 0, 0.3308, 0.5], ["U", "2c", 0, 0, 0.5], ["Te", "4i", 0.2795, 0, 0.2914], ["Te", "8j", 0.242, 0.1714, 0.7104]], "relaxed_in": "r²SCAN+rVV10", "starting_structure": "a calculated one from the Alexandria database"}, "ground_state": {"method": "r²SCAN+rVV10", "program": "dft", "energy_above_hull_meV_per_atom": 36, "magnetic_order": "antiferromagnetic"}, "notes_on_the_results": {"notes": ["The gap of these bands, 0.58 eV, is well under HSE06's, 1.22, so their edges may be other states than the real ones, or have other shapes.", "The magnetic cell is twice as large as the crystal's primitive cell. That folds the bands, so the next band can be the same one, brought from another wavevector.", "The remaining notes are on the crystal's structure and ground state.", "In its magnetic order, a distortion strains the crystal by up to 0.4%, which is averaged out in the structure that is given.", "The ground state's band edges weren't searched for again with spin–orbit coupling, so its gap with that may be too wide."], "on_the_method": {"known_error": "We have no test on magnets or on bands as narrow as its electrons', whose masses depend strongly on the functional, and whose real carriers often hop as small polarons."}}, "run_times": {"this_property": ["r²SCAN+rVV10 single point with band energies, 6 runs (22 atoms, 48 k-points, spin-polarised): from 65 s (bands at 43 k-points) to 9.7 min (bands at 263 k-points) on 16 vCPUs, summing to 31 min.", "BoltzTraP2, band interpolation and Boltzmann transport (22 atoms, 12 bands, 564 irreducible k-points): 6 s on 4 vCPUs (AMD EPYC).", "Together these used 8.3 vCPU-hours."]}}